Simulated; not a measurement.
{"material": "amorphous Fe₆₃Zr₂₀P₁₇", "nominal_atomic_percent": {"Fe": 63.0, "P": 17.0, "Zr": 20.0}, "how_its_cells_were_made": "The learned potential PET-OMat-S 1.0 cooled 4 melts of about 100 atoms (starting temperature 1700 to 2100 K) at 19 to 24 K/ps, with its pressure corrected to DFT's, to 45% of their starting temperature, and then to 300 K in a few ps. VASP, in r²SCAN at one k-point, with collinear spin from a ferromagnetic start, then relaxed each glass's atoms and volume at 0 K. So fast a quench leaves more disorder than a real glass has, and the composition may really crystallise or unmix.", "cell": "Number 4 of 4. One cell's values scatter about the glass's.", "atoms_in_the_cell": {"Fe": 64, "P": 18, "Zr": 20}, "structure": {"method": "A learned potential's quench, relaxed in r²SCAN by VASP.", "cubic_cell_side_angstrom": 11.267, "positions_angstrom": {"Fe": [[8.96, 5.69, 7.85], [9.26, 2.67, 4.77], [9.81, 3.42, 7.28], [5.17, 8.16, 7.9], [6.21, 8.96, 4.06], [8.67, 1.98, 11.19], [8.25, 10.93, 9.86], [10.44, 0.1, 10.46], [4.73, 1.86, 10.69], [11.17, 6.41, 3.97], [6.06, 9.97, 1.69], [2.79, 6.73, 1.4], [10.06, 4.05, 0.9], [7.7, 1.97, 6.44], [5.49, 1.11, 7.02], [1.43, 0.27, 8.68], [1.43, 0.91, 0.24], [3.39, 10.54, 7.27], [8.77, 10.94, 1.24], [5.63, 3.21, 5.65], [2.94, 6.3, 3.69], [8.84, 4.98, 3.4], [8.23, 10.28, 5.55], [4.11, 6.34, 8.84], [3.3, 11.13, 10.41], [2.76, 4.22, 2.33], [1.39, 6.96, 8.36], [0.84, 4.78, 6.87], [4.59, 7.9, 2.6], [6.45, 5.9, 7.16], [2.34, 2.48, 9.74], [6.66, 1.59, 9.17], [1.51, 4.44, 4.53], [7.74, 4.82, 1.15], [7.53, 3.74, 8.16], [10.18, 8.8, 2.75], [0.04, 10.42, 1.39], [5.85, 10.02, 6.34], [0.83, 5.43, 1.88], [1.43, 0.07, 5.61], [10.24, 4.89, 5.45], [0.65, 2.55, 7.97], [9.36, 8.8, 10.93], [8.57, 2.38, 2.28], [10.94, 3.47, 3.16], [10.96, 2.37, 10.17], [4.46, 0.57, 1.48], [7.83, 4.5, 5.84], [0.24, 2.48, 5.45], [1.26, 7.92, 2.85], [9.04, 1.74, 8.87], [9.98, 6.48, 1.91], [6.67, 0.83, 0.5], [9.22, 6.21, 10.96], [0.05, 8.94, 4.92], [1.43, 6.96, 5.66], [10.88, 9.38, 8.94], [1.13, 9.38, 7.08], [10.7, 7.07, 6.92], [6.65, 3.31, 10.79], [2.67, 8.96, 9.33], [1.07, 3.26, 0.77], [10.65, 1.57, 1.38], [4.24, 0.31, 5.2]], "P": [[3.14, 2.34, 0.95], [8.18, 9.76, 3.28], [3.84, 3.94, 4.3], [9.97, 9.19, 6.66], [8.86, 4.07, 10.04], [1.15, 10.13, 10.58], [3.02, 8.04, 7.23], [2.5, 4.38, 8.36], [1.13, 10.25, 3.44], [4.56, 10.47, 3.25], [5.57, 5.88, 1.27], [3.86, 1.16, 8.6], [10.22, 7.24, 9.24], [2.52, 6.8, 10.4], [7.14, 9.35, 11.03], [7.55, 11.23, 7.63], [6.19, 7.73, 5.89], [7.23, 3.34, 3.95]], "Zr": [[3.71, 5.66, 6.31], [5.0, 3.63, 8.4], [3.21, 8.98, 4.84], [5.94, 5.81, 3.98], [10.15, 0.35, 3.8], [2.8, 9.73, 1.41], [7.96, 8.51, 8.14], [3.7, 4.64, 11.05], [8.71, 7.42, 4.94], [6.74, 0.68, 3.85], [5.54, 10.46, 9.27], [2.85, 2.38, 6.4], [4.82, 7.99, 11.01], [5.42, 3.11, 2.09], [1.99, 1.58, 3.23], [0.42, 7.78, 0.14], [7.59, 7.64, 1.71], [10.29, 0.45, 7.07], [6.72, 5.91, 9.92], [0.23, 4.87, 9.71]]}}, "density": {"method": "The volume that VASP's r²SCAN gave after the learned potential's quench.", "known_error": "Against 31 measured amorphous metals it was 3% high on average, and its root-mean-square error in a change was 9%.", "g_per_cm3": 6.91}}